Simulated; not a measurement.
{"formula": "Sr2ZnBr6", "space_group": "P2_1/c", "property": "band gap", "method": {"name": "HSE06, without phonons or spin–orbit coupling, but for the values that name the coupling", "program": "dft"}, "structure": {"cell": {"a": 6.813, "b": 7.847, "c": 11.753, "beta": 124.24}, "sites": [["Sr", "4e", 0.287, 0.1101, 0.7462], ["Zn", "2a", 0, 0, 0], ["Br", "4e", 0.1375, 0.0233, 0.2495], ["Br", "4e", 0.2174, 0.694, 0.0538], ["Br", "4e", 0.3774, 0.1692, 0.0546]], "relaxed_in": "r²SCAN+rVV10", "starting_structure": "a calculated one from the Alexandria database"}, "values": {"band_gap_eV": 4.88, "gap_type": "direct", "valence_top_at": "Γ", "conduction_bottom_at": "Γ", "least_direct_gap_eV": 4.88, "band_gap_with_spin_orbit_eV": 4.84}, "ground_state": {"method": "r²SCAN+rVV10", "program": "dft", "energy_above_hull_meV_per_atom": 15, "band_gap_eV": 4.17, "magnetic_order": "none"}, "notes_on_the_results": {"notes": ["The gap with spin–orbit coupling is HSE06's, less the 0.04 eV that the coupling takes from the gap in r²SCAN on this structure."], "on_the_method": {"known_error": "In our tests on ten ionic halides to which it gave 4 to 6 eV, HSE06 was 1.1 to 2.6 eV narrower than the measured band gap."}}, "run_times": {"this_property": ["HSE06 single point with band energies (18 atoms, 12 k-points, bands at 6 k-points): 37 s on 16 vCPUs (Intel Xeon).", "r²SCAN single point (18 atoms, 24 k-points): 15 s on 4 vCPUs (Intel Xeon).", "r²SCAN single point (18 atoms, 72 k-points): 10 s on 16 vCPUs (Intel Xeon).", "r²SCAN single point with band energies (18 atoms, 24 k-points, bands at 69 k-points): 19 s on 16 vCPUs (Intel Xeon).", "r²SCAN single point with band energies (18 atoms, 24 k-points, bands at 5 k-points): 20 s on 4 vCPUs (Intel Xeon).", "r²SCAN+SOC single point with band energies (18 atoms, 24 k-points, with a search for the band edges over many further k-points): 33 s on 16 vCPUs (Intel Xeon).", "Together these used 29 vCPU-minutes.", "Of these, the runs added for a study of the band edges with spin–orbit coupling (methods run: r²SCAN, r²SCAN+SOC) used 19 vCPU-minutes.", "A calculation may also rest on runs that weren't added for it."]}}